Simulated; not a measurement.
{"formula": "Ca2TaWO6", "space_group": "P2_1/c", "property": "phonon spectrum", "method": {"name": "harmonic phonons by finite displacements in r²SCAN+U", "program": "The DFT code for the forces and phonopy 4.13 for the interpolation, with our own scripts for the force constants and sums", "known_error": "In our tests of r²SCAN on magnetic insulators, mostly with a U, the highest optical frequency at Γ, without any longitudinal shift, was typically 1% from the measured one and at worst 35% (17 crystals), and the entropy, which lacks the spins' part, up to 22% too low (4)."}, "notes": ["The force constants are from frozen waves at 8 distinct wavevectors, on a superlattice that is at least 10 Å across.", "Its magnetic state has less symmetry than its space group, as has any distortion that comes with it, which can split modes, and where it makes two kinds of one named point, the softer is listed.", "The LO–TO splitting is from Born charges and ε∞ found by perturbation theory with PBEsol+U, on the crystal as relaxed in PBEsol+U, with a U of 6.2 eV on W, so the longitudinal modes and the highest frequency are less sure than the rest.", "The sums over the modes are given whether or not the crystal survives to each temperature, and leave out anharmonicity, thermal expansion and the spins' part.", "An instability between the calculated wavevectors could be missed, as could a weak one to a uniform strain.", "The Debye temperature is that of a Debye spectrum with the same mean frequency, and can lie far from the usual one, which rests on the sound waves.", "The dispersion's lines are in the reciprocal axes of the conventional cell, and run from Γ up to the wave that doubles the primitive cell. A point with * is interpolated, which is least sure for the lowest branches, and can make a real mode imaginary. At ζ = 0 the longitudinal modes have their shift for that direction.", "Wavevectors q are in the reciprocal axes of the conventional cell.", "The values leave out spin–orbit coupling.", "The remaining notes are on the crystal's structure and ground state.", "A non-collinear magnetic order, of which none was calculated, may be lower.", "The gap in r²SCAN+U may be too narrow, but a U on Mo or W can also open a gap in a crystal that is really a metal.", "The magnetic orders were compared without spin–orbit coupling, which is strong on W, and can change which is lowest.", "r²SCAN+U can choose the wrong magnetic order, or give one to a crystal that really has none."], "caution": "The crystal's structure or ground state is in some doubt; see the notes after the results.", "values": {"has_imaginary_modes": false, "highest_frequency_cm-1": 797, "optical_frequencies_at_gamma_cm-1": [87, 96, 124, 132, 133, 144, 154, 156, 158, 162, 175, 186, 187, 194, 200, 212, 213, 218, 223, 225, 241, 249, 255, 257, 258, 269, 274, 300, 304, 312, 313, 328, 330, 342, 349, 363, 372, 374, 389, 406, 419, 426, 428, 448, 453, 534, 536, 545, 554, 566, 569, 643, 651, 662, 741, 793, 795], "frequencies_at_zone_boundary_cm-1": {"q = (0, 0, 1/2)": [58, 58, 65, 65, 119, 119, 126, 126, 149, 149, 167, 167, 174, 174, 183, 183, 189, 189, 204, 204, 215, 215, 242, 242, 259, 259, 266, 266, 279, 279, 290, 290, 314, 314, 328, 328, 353, 353, 359, 359, 402, 402, 431, 431, 438, 438, 441, 441, 536, 536, 566, 566, 612, 612, 654, 654, 736, 736, 793, 793], "q = (1/2, 0, 1/2)": [80, 80, 97, 97, 118, 118, 127, 127, 133, 133, 142, 142, 160, 160, 193, 193, 204, 204, 209, 209, 210, 210, 237, 237, 250, 250, 251, 251, 281, 281, 286, 286, 316, 316, 335, 335, 346, 346, 382, 382, 386, 386, 412, 412, 459, 459, 465, 465, 550, 550, 601, 601, 601, 601, 634, 634, 736, 736, 791, 791], "q = (0, 1/2, 0)": [83, 84, 93, 94, 117, 117, 129, 129, 135, 136, 162, 162, 167, 168, 176, 177, 180, 181, 208, 209, 214, 215, 240, 240, 250, 250, 265, 265, 278, 279, 308, 310, 315, 317, 322, 323, 341, 342, 365, 367, 409, 409, 412, 413, 440, 441, 459, 460, 549, 550, 600, 601, 612, 612, 632, 634, 736, 737, 790, 791], "q = (1/2, 1/2, 1/2)": [83, 83, 88, 88, 121, 121, 128, 128, 130, 130, 137, 137, 150, 150, 176, 176, 184, 184, 192, 192, 221, 221, 226, 226, 250, 250, 252, 252, 305, 305, 314, 314, 329, 329, 355, 355, 363, 363, 374, 374, 386, 386, 393, 393, 450, 450, 459, 459, 532, 532, 552, 552, 563, 563, 652, 652, 740, 740, 794, 794], "q = (0, 1/2, 1/2)": [93, 93, 104, 104, 107, 107, 123, 123, 130, 130, 145, 145, 188, 188, 189, 189, 200, 200, 209, 209, 211, 211, 222, 222, 250, 250, 263, 263, 285, 285, 285, 285, 318, 318, 324, 324, 343, 343, 371, 371, 397, 397, 429, 429, 439, 439, 458, 458, 593, 593, 603, 603, 611, 611, 622, 622, 736, 736, 788, 788], "q = (1/2, 1/2, 0)": [94, 94, 98, 98, 116, 116, 122, 123, 130, 131, 135, 136, 153, 154, 169, 170, 181, 181, 204, 204, 211, 213, 228, 228, 250, 251, 263, 264, 292, 293, 314, 316, 331, 331, 344, 344, 359, 359, 383, 383, 385, 386, 392, 392, 450, 450, 465, 465, 533, 533, 561, 561, 617, 617, 626, 627, 739, 740, 792, 792], "q = (1/2, 0, 0)": [96, 99, 103, 108, 110, 112, 112, 121, 122, 124, 142, 147, 176, 183, 184, 185, 200, 202, 206, 210, 222, 222, 227, 227, 236, 242, 259, 259, 277, 278, 280, 299, 309, 312, 323, 337, 341, 359, 374, 375, 383, 392, 420, 423, 450, 457, 466, 471, 591, 595, 597, 600, 607, 615, 617, 618, 735, 737, 788, 789]}, "dispersion_cm-1": {"(ζ, 0, 0)": {"ζ = 0": [0, 0, 0, 87, 97, 124, 132, 133, 144, 154, 156, 158, 168, 175, 186, 190, 194, 200, 213, 214, 223, 224, 225, 241, 249, 255, 257, 258, 269, 290, 304, 309, 313, 313, 328, 330, 342, 361, 363, 374, 389, 405, 419, 426, 428, 446, 448, 453, 536, 539, 545, 556, 567, 643, 651, 662, 723, 741, 793, 795], "ζ = 1/4*": [63, 65, 95, 102, 108, 110, 122, 126, 140, 145, 148, 156, 167, 172, 176, 186, 186, 206, 207, 209, 209, 216, 242, 246, 252, 258, 259, 268, 269, 276, 290, 296, 310, 316, 326, 328, 350, 356, 367, 375, 391, 394, 415, 422, 442, 453, 459, 462, 555, 556, 569, 575, 589, 633, 638, 652, 728, 740, 790, 794], "ζ = 1/2": [96, 99, 103, 108, 110, 112, 112, 121, 122, 124, 142, 147, 176, 183, 184, 185, 200, 202, 206, 210, 222, 222, 227, 227, 236, 242, 259, 259, 277, 278, 280, 299, 309, 312, 323, 337, 341, 359, 374, 375, 383, 392, 420, 423, 450, 457, 466, 471, 591, 595, 597, 600, 607, 615, 617, 618, 735, 737, 788, 789]}, "(0, ζ, 0)": {"ζ = 0": [0, 0, 0, 87, 96, 124, 133, 133, 144, 154, 156, 159, 162, 177, 186, 187, 194, 205, 212, 213, 218, 224, 225, 243, 249, 255, 257, 258, 270, 274, 300, 304, 313, 328, 330, 342, 349, 363, 365, 372, 374, 406, 418, 419, 426, 428, 453, 453, 534, 543, 554, 561, 569, 643, 651, 662, 726, 741, 793, 795], "ζ = 1/4*": [46, 56, 89, 101, 107, 110, 125, 130, 139, 147, 154, 160, 166, 167, 181, 187, 191, 193, 201, 210, 222, 225, 230, 238, 249, 254, 262, 270, 274, 274, 305, 306, 313, 318, 328, 338, 345, 350, 359, 371, 394, 408, 414, 418, 433, 434, 456, 458, 546, 551, 563, 573, 588, 635, 640, 655, 731, 738, 792, 795], "ζ = 1/2": [83, 84, 93, 94, 117, 117, 129, 129, 135, 136, 162, 162, 167, 168, 176, 177, 180, 181, 208, 209, 214, 215, 240, 240, 250, 250, 265, 265, 278, 279, 308, 310, 315, 317, 322, 323, 341, 342, 365, 367, 409, 409, 412, 413, 440, 441, 459, 460, 549, 550, 600, 601, 612, 612, 632, 634, 736, 737, 790, 791]}, "(0, 0, ζ)": {"ζ = 0": [0, 0, 0, 87, 98, 124, 132, 136, 144, 154, 156, 158, 175, 178, 186, 189, 194, 200, 212, 213, 223, 223, 225, 241, 249, 257, 258, 263, 269, 277, 304, 311, 313, 313, 330, 335, 342, 363, 372, 374, 389, 406, 419, 419, 426, 428, 448, 453, 535, 536, 545, 567, 568, 643, 651, 662, 722, 741, 793, 795], "ζ = 1/4*": [31, 34, 70, 79, 88, 121, 133, 138, 140, 156, 160, 165, 170, 184, 186, 187, 189, 193, 202, 203, 218, 222, 232, 253, 254, 258, 258, 265, 268, 280, 295, 300, 311, 321, 329, 329, 346, 357, 363, 369, 397, 403, 424, 427, 428, 432, 446, 450, 536, 536, 563, 568, 571, 637, 651, 658, 728, 740, 793, 794], "ζ = 1/2": [58, 58, 65, 65, 119, 119, 126, 126, 149, 149, 167, 167, 174, 174, 183, 183, 189, 189, 204, 204, 215, 215, 242, 242, 259, 259, 266, 266, 279, 279, 290, 290, 314, 314, 328, 328, 353, 353, 359, 359, 402, 402, 431, 431, 438, 438, 441, 441, 536, 536, 566, 566, 612, 612, 654, 654, 736, 736, 793, 793]}}, "density_of_states": {"bin_width_cm-1": 40, "percent_of_modes": [0, 2, 8, 10, 9, 9, 8, 8, 7, 6, 5, 6, 0, 3, 5, 4, 2, 0, 3, 3]}, "mean_frequency_cm-1": 332, "mean_frequency_by_element_cm-1": {"Ca": 208, "Ta": 184, "W": 170, "O": 426}, "debye_temperature_of_the_mean_frequency_K": 638, "widest_gap_cm-1": 61, "branch_groups": [{"branches": 48, "range_cm-1": [0, 471], "kinetic_energy_percent": {"O": 51, "Ca": 25, "W": 12, "Ta": 12}}, {"branches": 8, "range_cm-1": [532, 662], "kinetic_energy_percent": {"O": 98}}, {"branches": 2, "range_cm-1": [721, 744], "kinetic_energy_percent": {"O": 96}}, {"branches": 2, "range_cm-1": [788, 797], "kinetic_energy_percent": {"O": 99}}], "zero_point_energy_meV_per_atom": 61.8, "vibrational_free_energy_meV_per_atom": {"50 K": 62, "100 K": 60, "200 K": 51, "298 K": 33, "600 K": -57, "1000 K": -233}, "vibrational_entropy_J_per_K_mol_atoms": {"50 K": 1.1, "100 K": 4.9, "200 K": 13.5, "298 K": 20.6, "600 K": 35.9, "1000 K": 48.1}, "isochoric_heat_capacity_J_per_K_mol_atoms": {"50 K": 2.9, "100 K": 8.6, "200 K": 16.1, "298 K": 19.7, "600 K": 23.3, "1000 K": 24.3}, "isochoric_specific_heat_at_298_K_J_per_g_K": 0.364, "mean_on_site_force_constant_N_per_m": {"Ca": 117, "Ta": 502, "W": 400, "O": 203}, "rms_displacement_along_one_axis_at_298_K_Å": {"Ca": 0.083, "Ta": 0.054, "W": 0.052, "O": 0.082}, "rms_displacement_along_one_axis_at_0_K_Å": {"Ca": 0.048, "Ta": 0.026, "W": 0.026, "O": 0.056}, "rms_displacement_by_axis_at_298_K_Å": {"Ca": {"a": 0.082, "b": 0.079, "c": 0.087}, "Ta": {"a": 0.054, "b": 0.053, "c": 0.055}, "W": {"a": 0.053, "b": 0.051, "c": 0.053}, "O": {"a": 0.081, "b": 0.081, "c": 0.084}}}, "structure": {"cell": {"a": 5.483, "b": 5.69, "c": 9.558, "beta": 124.64}, "sites": [["Ca", "4e", 0.266, 0.0522, 0.7528], ["Ta", "2a", 0, 0, 0], ["W", "2d", 0.5, 0, 0.5], ["O", "4e", 0.1418, 0.0389, 0.2418], ["O", "4e", 0.2481, 0.7132, 0.0568], ["O", "4e", 0.3393, 0.1934, 0.0464]], "relaxed_in": "r²SCAN+U (U = 3 eV on W)", "starting_structure": "a calculated one from the Alexandria database"}, "ground_state": {"method": "r²SCAN+U", "program": "dft", "energy_above_hull_meV_per_atom": 65, "magnetic_order": "antiferromagnetic"}, "notes_on_the_results": {"notes": ["The optical frequencies at Γ are without the shift of the longitudinal modes, which takes none above the highest.", "The zone's boundary is listed only where a wave doubles the cell. The softest mode there has 36% of its kinetic energy on Ta, 34% on W, 18% on O and 12% on Ca, and moves the atoms mostly along a.", "The forces are those of its calculated antiferromagnetic order at 0 K.", "The remaining notes are on the crystal's structure and ground state.", "The lowest calculated mixture of competing phases rests on the fitted energy of W, with which that metal's compounds are usually off by 0.1 eV for each of its atoms, and seldom by over 0.3. Alloys and other metal-rich compounds of W are left out in r²SCAN+U, and one of them might lower the mixture.", "In rougher runs, whose k-points may differ, another magnetic order lies only 1.1 meV per W above the one that is given, and has a gap in r²SCAN+U that is about 0.3 eV narrower.", "The ground state's band edges weren't searched for again with spin–orbit coupling, so its gap with that may be too wide."]}, "run_times": {"this_property": ["r²SCAN+U single point, 273 runs (spin-polarised): from 30 s to 4.1 min (both of those: 40 atoms, 64 k-points) on 16 vCPUs, summing to 7.3 h.", "PBEsol+U single point, 2 runs (40 atoms, spin-polarised): 16 s (24 k-points) and 47 s (80 k-points) on 16 vCPUs (Intel Xeon).", "PBEsol+U relaxation (40 atoms, 24 k-points, spin-polarised, 5 steps): 30 s on 16 vCPUs (Intel Xeon).", "PBEsol+U single point with band energies, 3 runs (40 atoms, 80 k-points, spin-polarised): from 65 s (bands at 27 k-points) to 2.6 min (bands at 54 k-points) on 16 vCPUs (Intel Xeon), summing to 6.2 min.", "PBEsol+U DFPT permittivity and Born charges with their ground state (40 atoms, 36 k-points, further k-points of its own for the field's response, spin-polarised): 3.0 min on 16 vCPUs (Intel Xeon).", "phonopy, phonon spectrum and thermal properties from given force constants (20 atoms): 5 s on 4 vCPUs (AMD EPYC).", "phonopy, phonon density of states from given force constants (20 atoms): 3 s on 4 vCPUs (AMD EPYC).", "phonopy, phonon dispersion from given force constants (20 atoms): 1 s on 4 vCPUs (AMD EPYC).", "Together these used 120 vCPU-hours."]}}